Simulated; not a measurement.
{"formula": "LiPdF4", "space_group": "P2_1/c", "property": "a calculation that gave no result", "of": {"calculation": "magnetocrystalline anisotropy", "settings": {"functional": "r2SCAN", "self-consistent": false}}, "method": {"name": "magnetocrystalline anisotropy, for the crystal as relaxed in r²SCAN", "program": "dft"}, "notes": ["The remaining notes are on the crystal's structure and ground state.", "r²SCAN can choose the wrong magnetic order, or give one to a crystal that really has none."], "caution": "The crystal's structure or ground state is in some doubt; see the notes after the results.", "structure": {"cell": {"a": 5.541, "b": 4.681, "c": 5.869, "beta": 113.98}, "sites": [["Li", "2a", 0, 0, 0], ["Pd", "2d", 0.5, 0, 0.5], ["F", "4e", 0.1637, 0.195, 0.3436], ["F", "4e", 0.3392, 0.7086, 0.6392]], "relaxed_in": "r²SCAN", "starting_structure": "a calculated one from the Open Quantum Materials Database"}, "ground_state": {"method": "r²SCAN", "program": "dft", "energy_above_hull_meV_per_atom": 15, "magnetic_order": "antiferromagnetic"}, "notes_on_the_results": {"notes": ["The anisotropy is not settled, since second variation couldn't be solved, and self-consistent runs alone aren't made for an order of so low a symmetry. The finest k-mesh has 32 points, with a smearing of 0.05 eV.", "The remaining notes are on the crystal's structure and ground state.", "Without a U, the gap in r²SCAN of a compound with moments on an open d shell can be several times too narrow."]}, "run_times": {"this_calculation": ["r²SCAN single point with force-theorem magnetic anisotropy, stopped by an error (24 atoms, 32 k-points, spin-polarised): 49 s on 16 vCPUs (Intel Xeon).", "r²SCAN single point (24 atoms, 32 k-points, spin-polarised): 90 s on 4 vCPUs (Intel Xeon).", "pymatgen, Ewald sums of magnetic dipoles: 1 s on 4 vCPUs (AMD EPYC).", "Together these used 19 vCPU-minutes."]}}